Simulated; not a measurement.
{"material": "amorphous SiO₂/largely crystalline HfO₂ with an oxide layer of 75% Pb and 25% Sm", "family": "dipole layers between amorphous silica and largely crystalline hafnia", "design": {"dopant": "Pb", "codopant": "Sm", "share": 25}, "added_cations_1e14_per_cm2": {"Pb": 5.44, "Sm": 1.81}, "method": "Learned potentials made this structure. NEP89 quenched the two films, and PET-MAD relaxed them, and then, with every mass set to 25 u, melted the middle of the stack at 5000 K, held it at 3200 K for 4.5 ps, cooled it to 1400 K in 9 ps and then to 100 K, and relaxed it. r²SCAN in our DFT code at 500 eV (PAW, Γ point, dipole correction) then relaxed it for up to 12 steps, towards 0.12 eV/Å. Atoms tagged 0 stayed where the potentials put them, and those tagged 2 moved as one body. The undoped stacks' and crystalline oxides' values were calculated beforehand in our DFT code, with the same PAW files. A threshold shift is the vacuum step of a blank, which is the same stack with a layer of HfO₂, less this stack's. The learned potential is poor for open 4f shells, so it melted Y in place of Sm, and only the DFT relaxation tells the two apart. There Sm is trivalent, with its 4f electrons held in the core, so their levels are left out of the gap.", "check_against_measurements": "This method missed its check: for six elements, differences between mean shifts were 0.32 V off, where 0.25 was allowed and predicting no change gives 0.44. That supports a large change's direction, and not its size. The other quantities are unchecked. No measured shift was compared for Pb. No measured shift was compared for Sm.", "limits": "There is no silicon channel, gate metal or fixed charge, and the layer was put at the interface by hand. The potentials have no explicit long-range electrostatics. PET-MAD's energies favour large dipoles more than r²SCAN's do, so it probably exaggerates differences between layers. The slab's free faces can set its gap. The melt's height is fixed by an assumed volume for each oxide, which the added thickness mostly repeats.", "note": "This is one small glass. Its step scatters from glass to glass by 0.6 to 1.2 V, depending on the layer, so only the mean of many is a prediction. A state's shares are as our DFT code divides it among the atoms, and another division would give other shares.", "caution": "Some of these results are doubtful; see the notes after them.", "zero_of_the_shifts": "The blank only adds HfO₂ to HfO₂, which should shift nothing, yet its vacuum step lies 0.26 ± 0.05 V from that of the stack with no layer, for an unknown cause. So the zero of these shifts is unsure by about that much, and those from the blank were mostly more negative than the measured ones.", "threshold_shift_of_all_cells_V": {"mean": -0.701, "standard_error": 0.072, "cells": 126, "mean_from_the_stack_with_no_layer": -0.436}, "r2SCAN": {"vacuum_step_hafnia_less_silica_eV": -1.003, "slab_gap_eV": 2.604, "highest_filled_state_shares": {"Si": 0.01, "O": 0.74, "Hf": 0.04, "Pb": 0.2, "Sm": 0.01}, "lowest_empty_state_shares": {"Si": 0.01, "O": 0.29, "Hf": 0.01, "Pb": 0.69, "Sm": 0.0}, "threshold_shift_V": -1.019, "largest_force_left_eV_per_angstrom": 1.931, "dopants": {"Pb": {"effective_coordination_number": 3.31, "oxygen_bond_angstrom": 2.342, "share_of_its_oxygens_on_Si": 0.56, "share_of_its_oxygens_on_Hf": 0.44}, "Sm": {"effective_coordination_number": 5.22, "oxygen_bond_angstrom": 2.308, "share_of_its_oxygens_on_Si": 0.3, "share_of_its_oxygens_on_Hf": 0.6}}, "Si_O_Si_bridges": 43, "oxygens_on_one_Si": 10, "O_O_bonds": 0}, "structure_from_the_learned_potentials": {"cell_angstrom": [10.5, 10.5, 30.0], "elements": "Si O Si O Si O Si Si O O O Si O Si O O O Si O O O O Si O Si O O O O Si O O O O O O Si Si Si Si Si O O O O O Si O O O O O O O O O Si O O O Si Si O O O Si O Si O O Si Si O O Hf Hf O O Hf O Hf O O O O Hf Hf O Hf O Hf O O Hf O O O O O Hf O Hf O O O O Hf O O O O Hf O O Hf O O Hf Hf O O Hf O Hf Hf O Hf O O O Hf O O O Hf O O O O O O Hf Hf O Pb Pb Sm O O O O O Pb O Pb O O Pb Pb O Sm", "tags": "01010000111111011111110110011001001011101000011110000010000101001101001012122112212112211222111221112121111122121111221112221212122122122212122211111111111111111", "positions_angstrom": [[3.743, 9.258, 7.465], [5.24, 2.136, 11.385], [0.996, 9.025, 6.623], [3.136, 1.023, 10.325], [5.669, 6.847, 7.631], [3.729, 0.395, 7.678], [1.188, 6.043, 6.304], [9.689, 3.949, 6.073], [8.202, 7.691, 13.098], [7.289, 4.929, 17.291], [9.713, 4.072, 12.672], [8.737, 1.421, 9.502], [1.586, 7.092, 10.107], [3.062, 4.165, 12.407], [6.398, 7.084, 9.056], [5.58, 7.632, 12.833], [4.679, 4.398, 12.675], [6.873, 6.684, 12.762], [0.325, 4.856, 10.193], [9.204, 0.268, 10.536], [7.119, 5.607, 13.934], [2.584, 3.343, 13.717], [3.985, 4.706, 6.425], [9.061, 1.541, 12.764], [8.615, 5.892, 17.322], [5.349, 4.508, 5.5], [6.988, 3.467, 7.333], [8.778, 2.774, 10.413], [3.275, 10.129, 12.605], [10.188, 5.199, 8.738], [9.614, 4.097, 7.7], [0.996, 1.014, 12.081], [8.946, 6.193, 9.023], [3.477, 3.138, 6.664], [2.096, 5.472, 12.178], [4.702, 2.614, 8.746], [5.651, 3.055, 12.721], [9.284, 8.102, 11.97], [4.067, 2.36, 10.275], [4.295, 1.884, 7.361], [8.7, 3.024, 12.058], [2.595, 9.152, 6.316], [4.532, 5.652, 7.676], [8.241, 4.316, 5.367], [0.747, 9.041, 8.234], [3.087, 3.512, 10.881], [0.991, 6.012, 11.134], [8.499, 8.183, 10.545], [9.919, 9.458, 12.574], [8.18, 1.117, 6.329], [0.695, 7.567, 5.957], [9.844, 1.242, 8.338], [0.072, 10.287, 6.135], [0.232, 5.026, 5.486], [1.498, 9.551, 10.664], [2.716, 5.594, 5.9], [6.854, 4.629, 6.182], [5.634, 1.477, 6.549], [7.288, 1.22, 8.74], [7.188, 3.376, 12.426], [9.772, 1.103, 6.687], [9.951, 0.453, 11.958], [5.046, 8.304, 7.128], [3.22, 8.6, 8.858], [7.246, 6.07, 11.264], [7.754, 6.842, 9.922], [6.85, 6.189, 6.692], [1.723, 8.542, 9.447], [0.929, 5.877, 7.915], [10.278, 2.436, 5.889], [2.313, 0.197, 11.463], [7.044, 1.832, 7.244], [1.254, 3.062, 18.844], [2.996, 3.045, 22.62], [5.445, 1.362, 19.21], [1.747, 6.537, 24.206], [5.85, 4.792, 24.63], [5.72, 1.816, 17.16], [2.87, 10.079, 20.462], [0.601, 4.788, 24.633], [1.748, 3.039, 24.206], [4.436, 10.02, 19.053], [8.245, 3.039, 22.621], [6.333, 6.145, 19.709], [1.598, 10.121, 18.702], [9.659, 8.287, 23.102], [6.997, 3.04, 24.207], [4.596, 4.61, 16.891], [2.67, 2.977, 20.485], [0.603, 8.288, 24.627], [4.41, 8.291, 23.102], [5.524, 10.041, 22.817], [3.907, 6.562, 18.878], [5.052, 4.72, 18.839], [9.499, 9.938, 19.027], [0.603, 1.29, 24.629], [8.244, 6.542, 22.62], [9.415, 1.296, 20.919], [7.373, 0.702, 18.729], [5.328, 8.044, 19.194], [3.044, 4.793, 24.578], [8.023, 6.733, 20.554], [0.273, 6.536, 22.817], [3.984, 2.905, 18.938], [9.436, 8.231, 20.931], [0.259, 8.549, 17.055], [8.064, 10.19, 20.454], [9.095, 4.849, 20.841], [0.275, 3.04, 22.816], [2.994, 10.039, 22.619], [6.522, 3.312, 19.349], [9.66, 4.788, 23.103], [8.983, 6.721, 18.75], [4.091, 4.763, 20.837], [0.12, 1.282, 18.948], [9.891, 4.879, 17.238], [8.294, 1.293, 24.578], [1.746, 10.038, 24.204], [0.277, 8.325, 19.09], [1.599, 1.228, 20.6], [4.116, 1.307, 20.962], [9.66, 1.29, 23.103], [5.852, 1.29, 24.632], [6.996, 6.54, 24.205], [7.978, 2.836, 20.63], [3.045, 8.29, 24.577], [2.663, 6.485, 20.501], [3.044, 1.291, 24.572], [1.683, 8.366, 20.572], [8.291, 4.791, 24.575], [4.41, 4.791, 23.103], [6.919, 8.533, 20.381], [8.295, 8.29, 24.578], [8.244, 10.041, 22.621], [0.104, 4.664, 19.223], [5.524, 3.04, 22.818], [2.995, 6.54, 22.62], [5.853, 8.292, 24.629], [5.452, 2.258, 14.093], [0.271, 10.039, 22.817], [4.127, 8.229, 20.996], [4.412, 1.29, 23.101], [6.998, 10.04, 24.208], [5.524, 6.542, 22.815], [5.427, 9.869, 12.666], [9.444, 5.684, 14.241], [4.234, 2.676, 15.863], [8.412, 6.997, 16.17], [10.376, 6.88, 11.994], [6.114, 8.142, 17.442], [1.116, 6.435, 19.045], [6.75, 1.239, 20.985], [8.671, 9.31, 16.634], [9.815, 1.406, 17.087], [0.853, 2.26, 14.748], [2.452, 1.304, 15.933], [9.217, 2.979, 19.068], [5.797, 6.447, 15.867], [2.345, 9.63, 16.619], [1.519, 4.706, 20.787], [7.858, 2.525, 17.371]]}, "structure_after_r2SCAN": {"cell_angstrom": [10.5, 10.5, 30.0], "elements": "Si O Si O Si O Si Si O O O Si O Si O O O Si O O O O Si O Si O O O O Si O O O O O O Si Si Si Si Si O O O O O Si O O O O O O O O O Si O O O Si Si O O O Si O Si O O Si Si O O Hf Hf O O Hf O Hf O O O O Hf Hf O Hf O Hf O O Hf O O O O O Hf O Hf O O O O Hf O O O O Hf O O Hf O O Hf Hf O O Hf O Hf Hf O Hf O O O Hf O O O Hf O O O O O O Hf Hf O Pb Pb Sm O O O O O Pb O Pb O O Pb Pb O Sm", "tags": "01010000111111011111110110011001001011101000011110000010000101001101001012122112212112211222111221112121111122121111221112221212122122122212122211111111111111111", "positions_angstrom": [[3.743, 9.258, 7.465], [5.004, 2.126, 11.465], [0.996, 9.025, 6.623], [2.945, 1.181, 10.302], [5.669, 6.847, 7.631], [3.729, 0.395, 7.678], [1.188, 6.043, 6.304], [9.689, 3.949, 6.073], [8.059, 7.669, 13.101], [5.679, 4.693, 16.592], [9.5, 4.149, 12.718], [8.735, 1.416, 9.508], [1.528, 7.122, 10.113], [2.977, 4.17, 12.148], [6.398, 7.084, 9.056], [5.463, 7.568, 12.745], [4.56, 4.427, 12.638], [6.766, 6.612, 12.716], [0.287, 4.897, 10.224], [9.095, 0.27, 10.582], [6.905, 5.471, 13.808], [2.354, 2.998, 13.066], [3.985, 4.706, 6.425], [8.965, 1.568, 12.805], [6.994, 5.655, 16.606], [5.349, 4.508, 5.5], [6.988, 3.467, 7.333], [8.829, 2.782, 10.404], [3.234, 10.208, 12.552], [10.188, 5.199, 8.738], [9.614, 4.097, 7.7], [0.866, 0.985, 12.064], [8.946, 6.193, 9.023], [3.477, 3.138, 6.664], [2.069, 5.53, 12.177], [4.702, 2.614, 8.746], [5.549, 3.11, 12.71], [9.193, 8.095, 12.009], [3.987, 2.435, 10.221], [4.295, 1.884, 7.361], [8.617, 3.048, 12.032], [2.595, 9.152, 6.316], [4.532, 5.652, 7.676], [8.241, 4.316, 5.367], [0.747, 9.041, 8.234], [3.15, 3.796, 10.537], [0.936, 6.068, 11.161], [8.447, 8.179, 10.567], [9.782, 9.468, 12.64], [8.18, 1.117, 6.329], [0.695, 7.567, 5.957], [9.844, 1.242, 8.338], [0.072, 10.287, 6.135], [0.232, 5.026, 5.486], [1.521, 9.574, 10.659], [2.716, 5.594, 5.9], [6.854, 4.629, 6.182], [5.634, 1.477, 6.549], [7.288, 1.22, 8.74], [7.067, 3.296, 12.23], [9.772, 1.103, 6.687], [9.85, 0.465, 12.004], [5.046, 8.304, 7.128], [3.22, 8.6, 8.858], [7.214, 6.043, 11.233], [7.748, 6.833, 9.915], [6.85, 6.189, 6.692], [1.717, 8.559, 9.457], [0.929, 5.877, 7.915], [10.278, 2.436, 5.889], [2.213, 0.286, 11.457], [7.044, 1.832, 7.244], [-0.3, 2.813, 18.0], [1.369, 2.737, 21.811], [3.899, 1.12, 18.462], [0.12, 6.229, 23.398], [4.223, 4.484, 23.822], [4.238, 1.346, 16.464], [1.29, 9.785, 19.665], [-1.027, 4.48, 23.824], [0.12, 2.731, 23.398], [2.842, 9.762, 18.244], [6.618, 2.731, 21.812], [4.695, 5.923, 18.904], [0.023, 9.803, 17.961], [8.032, 7.979, 22.294], [5.37, 2.732, 23.398], [3.075, 4.31, 16.079], [1.112, 2.715, 19.651], [-1.024, 7.98, 23.818], [2.782, 7.983, 22.293], [3.897, 9.733, 22.008], [2.255, 6.231, 18.092], [3.47, 4.48, 18.01], [7.916, 9.633, 18.116], [-1.025, 0.982, 23.821], [6.617, 6.234, 21.811], [7.884, 0.957, 20.135], [6.029, 0.773, 18.118], [3.647, 7.752, 18.302], [1.416, 4.485, 23.77], [6.383, 6.463, 19.768], [-1.354, 6.228, 22.008], [2.438, 2.606, 18.101], [7.788, 7.982, 20.124], [-1.073, 8.158, 16.234], [6.509, 9.879, 19.644], [7.483, 4.526, 20.106], [-1.352, 2.732, 22.008], [1.367, 9.731, 21.81], [4.882, 3.091, 18.655], [8.033, 4.48, 22.295], [7.495, 6.203, 18.116], [2.46, 4.456, 20.031], [-1.442, 1.005, 18.272], [8.268, 4.642, 16.37], [6.667, 0.985, 23.769], [0.119, 9.73, 23.395], [-1.273, 8.043, 18.288], [0.012, 0.978, 19.797], [2.51, 1.031, 20.152], [8.033, 0.982, 22.294], [4.225, 0.982, 23.823], [5.369, 6.232, 23.397], [6.39, 2.468, 19.762], [1.417, 7.982, 23.768], [1.043, 6.184, 19.714], [1.417, 0.983, 23.763], [0.061, 8.066, 19.81], [6.664, 4.483, 23.766], [2.782, 4.483, 22.294], [5.353, 8.288, 19.311], [6.668, 7.982, 23.77], [6.617, 9.733, 21.812], [-1.542, 4.428, 18.525], [3.896, 2.732, 22.009], [1.368, 6.232, 21.811], [4.226, 7.984, 23.821], [5.474, 2.418, 14.181], [-1.356, 9.731, 22.008], [2.513, 7.942, 20.158], [2.785, 0.982, 22.292], [5.371, 9.732, 23.399], [3.896, 6.234, 22.007], [5.351, 9.809, 12.514], [9.224, 5.661, 14.354], [2.832, 2.336, 15.096], [6.745, 7.033, 15.839], [10.326, 6.926, 12.028], [4.047, 7.789, 16.468], [-0.454, 6.147, 18.233], [5.128, 0.871, 20.245], [7.608, 9.17, 15.591], [8.491, 1.162, 16.266], [-0.575, 2.493, 15.365], [1.05, 0.93, 15.41], [7.705, 2.741, 18.262], [4.413, 6.159, 14.948], [1.151, 9.288, 15.951], [-0.115, 4.405, 20.01], [6.269, 2.338, 16.37]]}, "notes_on_the_results": {"known_limit": "Where our DFT code holds a lanthanide's 4f shell in the core, it uses pslibrary's PAW files with an added f projector. That projector was set by agreement with VASP, so a repeat in VASP isn't wholly independent. "}, "run_times": ["melt and quench of 2 cells with the learned potential PET-MAD, 64 runs (161 atoms): 2,015 to 6,331 s each on 4 vCPUs (AMD EPYC, Intel Xeon).", "r²SCAN relaxation in our DFT code, 127 runs (161 atoms): 126 to 974 s each on 16 vCPUs (AMD EPYC, Intel Xeon).", "HSE06 single point in our DFT code, 4 runs (161 atoms): 677 to 1,255 s each on 16 vCPUs (AMD EPYC, Intel Xeon)."]}